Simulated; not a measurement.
{"formula": "Ac(CN2)Cl", "space_group": "P2_1/m", "property": "Bader charges", "method": {"name": "r²SCAN, with Bader's analysis of the density", "program": "our DFT code", "known_error": "In our tests on over 100 crystals, our DFT code's and VASP's mean charges of an element differed by 0.01 e in the median, and by about 0.3 e at most, in perchlorates, where our DFT code's match a calculation with all the electrons."}, "notes": ["A Bader charge is not an oxidation state: in a salt it's usually smaller, and in an alloy it also counts how the atoms share the space.", "Our own script averages the atoms' charges, and gives any maximum of the density on a bond between two like atoms of a non-metal or metalloid to those atoms.", "The values leave out spin–orbit coupling.", "The remaining notes are on the crystal's structure and ground state.", "The gap in r²SCAN is typically 20 to 30% too narrow, by our tests."], "structure": {"cell": {"a": 5.413, "b": 4.207, "c": 7.769, "beta": 100.56}, "sites": [["Ac", "2e", 0.1812, 0.25, 0.2361], ["C", "2e", 0.3449, 0.25, 0.8591], ["N", "2e", 0.1234, 0.25, 0.8802], ["N", "2e", 0.5633, 0.25, 0.8423], ["Cl", "2e", 0.7434, 0.25, 0.4548]], "relaxed_in": "r²SCAN", "starting_structure": "a calculated one, made by putting other elements into a structure from the Materials Project or the Crystallography Open Database and relaxing it with the learned potential PET-OMat"}, "values": {"mean_charges_e": {"Ac": 2.31, "C": 1.75, "N": -1.64, "Cl": -0.79}, "mean_basin_volumes_Å3": {"Ac": 22.2, "C": 5.9, "N": 16.0, "Cl": 26.8}}, "ground_state": {"method": "r²SCAN", "program": "our DFT code", "energy_above_hull_meV_per_atom": 0, "magnetic_order": "none"}, "run_times": {"this_property": ["Our DFT code, r²SCAN single point with Bader charges (10 atoms, 240 k-points): 36 s on 4 vCPUs (Intel Xeon)."]}}